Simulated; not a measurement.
{"conductor": "CuAl2 (θ phase)", "boundary": "(211) twin boundary", "disorientation_deg": 68, "guest": "P in place of Cu", "series": ["The resistance that guests add to the (211) twin boundary of CuAl2 (θ phase)", "The resistance that P adds to conductors' grain boundaries"], "method": "Landauer transmission at zero bias between two semi-infinite perfect crystals, from plane-wave PAW DFT in our DFT code, in r²SCAN, PBEsol and LAK (the meta-GGA of Lebeda, Aschebrock and Kümmel), all on one structure. The junction's potential comes from a slab of 120 atoms, with about 15 Å or more of each crystal, k-points that span 38 Å or more, a Gaussian smearing of 0.1 eV and no search for lower electronic states. Each crystal's potential comes from a bulk run of its own. The plane waves fade out smoothly around 450 eV in r²SCAN, 360 eV in PBEsol and 570 eV in LAK. The conductance per area, G, is averaged over the electrons' energies at 300 K, with the atoms at rest, and is summed over 1,066 inequivalent k-points in r²SCAN, which the program refined. With G₁ and G₂ the perfect crystals' ballistic conductances, the specific resistance is 1/G − (1/G₁ + 1/G₂)/2, a formula that takes the arriving electrons' directions to be randomised. 1 fΩ m² is 10⁻¹⁵ Ω m². Those sizes and methods are of the cell with 2.71 guests per nm². The clean boundary has the same cutoffs, in its own repeat.", "structure_found_by": "The clean boundary is flat, ordered and at 0 K. 873 trials on interatomic potentials, ranked by the learned potential PET-MAD, proposed its forms, at the crystal's own composition. r²SCAN relaxed the best in a periodic bicrystal, whose boundaries are about 14 Å apart, and this is the lowest that ended soundly, or the simplest that ties with it. It was then set between two perfect crystals at r²SCAN's lattice, which were held at the offset of that bicrystal's grains, and r²SCAN relaxed the 19 Å between them again, in a slab with about 7 Å or more of each. At 1.36 guests per nm², a learned potential proposed the guest's sites, r²SCAN relaxed 7 of them, and the lowest sound one was taken. Each denser cell starts from that site in a smaller repeat, with no new search, so it needn't be the lowest form at its coverage, and whether it would form wasn't calculated. Every cell was relaxed as a bicrystal with guests at one of its two boundaries, whose grains could part and slide, and then between perfect crystals as the clean one was. The guests are an ordered array, and not a random one. The dilute guest had no moment over 0.1 μB, so no cell has spin.", "tests": "On 15 ordered grain boundaries in 11 conductors, 25 Å of each crystal in the slab changed the resistance by at most 0.5%. Relaxing a region about 10 Å thicker around each of those boundaries changed its resistance by at most 2%. As a second code, SIESTA with TBtrans repeated 200 of our smaller ordered boundaries in PBEsol, on the same structures and by the same formula. Of those, 95 had a guest, and 183 were drawn at random. It gave no result on 2 more. Our DFT code's whole resistance differed from SIESTA's by a median 1.3%, and by at most 20%. In seven null tests, in which the guest was the host's own atom in a shaken supercell, the resistance came within 1.5% of the clean boundary's, and our margin for a real change is twice that. Without the refined run, what the guests add in the main method moved by a median 0.2% of the clean boundary's resistance, and by at most 3%, in 51 cells of 19 cases. A null test at copper's coherent twin was then 3.6% off, so without that run the margin is 7% at a boundary that reflects under a tenth.", "lab_check": "We found no usable measurement of what a known amount of an impurity adds to a boundary's resistance. On elemental metals' clean boundaries this method missed its lab check, as in earlier studies, since real polycrystals resisted up to several times as much.", "doubts": ["Some of these results are doubtful; see the notes after them."], "the_dilute_site": {"about": "In r²SCAN, PBEsol and RPBE, on r²SCAN's structures, scaled to each method's lattice, at a fixed length and at 0 K. A negative energy favours the boundary over the guest's lowest such site in the bulk. In 20 tests, twice the area moved such an energy by about 0.04 eV on average (3 to 6% of the mean size), and by 0.2 eV at most. The lab check above isn't of these energies.", "sort": "in place of Cu", "distance_from_the_boundary's_plane_A": 0.82, "segregation_energy_eV": {"r²SCAN": -0.21, "PBEsol": -0.2, "RPBE": -0.21}}, "by_coverage": [{"guests_per_nm2": 1.36, "guests'_spacing_along_their_rows_and_between_those_A": [8.4, 8.8], "doubts": ["Some of these results are doubtful; see the notes after them."], "results": {"r²SCAN": {"specific_resistance_fOhm_m2": 0.97, "conductance_per_fOhm_m2": 0.4952, "perfect_crystal's_ballistic_conductance_per_fOhm_m2": 0.953, "percent_of_channels_reflected": 48.0, "program's_estimate_of_the_k_sum's_error_in_the_conductance_percent": 0.8}, "PBEsol": {"specific_resistance_fOhm_m2": 0.922, "conductance_per_fOhm_m2": 0.5168, "perfect_crystal's_ballistic_conductance_per_fOhm_m2": 0.987, "percent_of_channels_reflected": 47.7, "program's_estimate_of_the_k_sum's_error_in_the_conductance_percent": 0.8}, "LAK": {"specific_resistance_fOhm_m2": 1.01, "conductance_per_fOhm_m2": 0.4809, "perfect_crystal's_ballistic_conductance_per_fOhm_m2": 0.933, "percent_of_channels_reflected": 48.5, "program's_estimate_of_the_k_sum's_error_in_the_conductance_percent": 0.7}}, "clean_boundary's_specific_resistance_fOhm_m2": {"r²SCAN": 0.914, "PBEsol": 0.867, "LAK": 0.948}, "added_resistance_fOhm_m2": {"r²SCAN": 0.056, "PBEsol": 0.056, "LAK": 0.06}, "added_as_percent_of_the_clean": {"r²SCAN": 6, "PBEsol": 6, "LAK": 6}, "agreement": "All 3 methods with a value have it raise the resistance, by 6%.", "in_r²SCAN": {"guest's_neighbours_within_1.25_times_its_shortest_bonds_A": {"Cu": [2.32, 2.42, 2.44], "Al": [2.53, 2.58, 2.62, 2.63, 2.69]}, "widening_over_the_clean_boundary_A": 0.01, "grains'_slide_from_the_start_A": 0.04, "largest_change_in_a_distance_under_3.5_A_from_the_start_A": 0.04, "guest's_Bader_charge_e": -1.77}, "notes_on_the_results": {"doubts": ["In r²SCAN and PBEsol and LAK this cell or the clean one lacks the second, refined self-consistent run, so their difference is less sure."]}}, {"guests_per_nm2": 2.71, "guests'_spacing_along_their_rows_and_between_those_A": [4.9, 7.6], "doubts": ["Some of these results are doubtful; see the notes after them."], "results": {"r²SCAN": {"specific_resistance_fOhm_m2": 1.02, "conductance_per_fOhm_m2": 0.4833, "perfect_crystal's_ballistic_conductance_per_fOhm_m2": 0.951, "percent_of_channels_reflected": 49.2, "program's_estimate_of_the_k_sum's_error_in_the_conductance_percent": 0.7}, "PBEsol": {"specific_resistance_fOhm_m2": 0.957, "conductance_per_fOhm_m2": 0.5079, "perfect_crystal's_ballistic_conductance_per_fOhm_m2": 0.988, "percent_of_channels_reflected": 48.6, "program's_estimate_of_the_k_sum's_error_in_the_conductance_percent": 0.7}, "LAK": {"specific_resistance_fOhm_m2": 1.06, "conductance_per_fOhm_m2": 0.4691, "perfect_crystal's_ballistic_conductance_per_fOhm_m2": 0.932, "percent_of_channels_reflected": 49.7, "program's_estimate_of_the_k_sum's_error_in_the_conductance_percent": 0.7}}, "clean_boundary's_specific_resistance_fOhm_m2": {"r²SCAN": 0.914, "PBEsol": 0.867, "LAK": 0.948}, "added_resistance_fOhm_m2": {"r²SCAN": 0.104, "PBEsol": 0.09, "LAK": 0.111}, "added_as_percent_of_the_clean": {"r²SCAN": 11, "PBEsol": 10, "LAK": 12}, "agreement": "All 3 methods with a value have it raise the resistance, by 10% to 12%.", "in_r²SCAN": {"guest's_neighbours_within_1.25_times_its_shortest_bonds_A": {"Cu": [2.34, 2.42, 2.48], "Al": [2.54, 2.56, 2.58, 2.68, 2.7, 2.86]}, "widening_over_the_clean_boundary_A": 0.02, "grains'_slide_from_the_start_A": 0.07, "largest_change_in_a_distance_under_3.5_A_from_the_start_A": 0.18, "guest's_Bader_charge_e": -1.78}, "notes_on_the_results": {"doubts": ["In r²SCAN and PBEsol and LAK this cell or the clean one lacks the second, refined self-consistent run, so their difference is less sure."]}}], "the_boundary": {"about": "In r²SCAN, for the clean boundary in the periodic bicrystal. A bond joins unlike atoms within 3.2 Å. An atom is disturbed if its neighbours lie, as a root mean square, over a tenth of the shortest bond from their places in either grain.", "lattice_constants_A": [6.001, 6.001, 4.8], "energy_J_m2": 0.283, "excess_volume_A3_per_A2": 0.0, "repeat's_area_A2": 36.9, "the_boundary's_plane_is": "no mirror or glide plane", "disturbed_atoms_per_nm2": 35.2, "net_bonds_missing_per_nm2": 2.7, "shortest_distances_A": {"bicrystal": {"Al–Al": 2.63, "Al–Cu": 2.45, "Cu–Cu": 2.38}, "bulk": {"Al–Al": 2.7, "Al–Cu": 2.56, "Cu–Cu": 2.4}}}, "structure_at_2.71_guests_per_nm2": {"guest's_place_among_the_atoms_between_counted_from_0": 24, "repeat_in_the_plane_A": [[7.6847, 0.0, 0.0], [0.8445, 4.8015, 0.0]], "lower_crystal": {"fills_the_heights_below_A": 4.835, "vectors_A": [[0.8445, 4.8015, 0.0], [-7.6847, 0.0, 0.0], [-3.8423, -1.8753, 2.3425]], "atoms_A": [["Cu", 8.473, 4.68, 6.591], ["Cu", 6.974, 6.143, 7.763], ["Al", 12.312, 5.28, 8.296], ["Al", 6.977, 3.667, 8.401], ["Al", 9.969, 3.136, 7.975], ["Al", 9.32, 5.811, 8.721]]}, "atoms_between_A": [["Cu", 2.291, 3.224, 5.415], ["Al", 5.284, 0.223, 5.634], ["Al", 7.632, 2.359, 5.954], ["Al", 2.286, 0.748, 6.051], ["Al", 4.633, 2.897, 6.382], ["Cu", 8.472, 4.688, 6.589], ["Cu", 6.122, 1.362, 7.764], ["Al", 2.282, 3.16, 7.978], ["Al", 3.773, 0.506, 8.284], ["Al", 6.966, 3.688, 8.382], ["Al", 0.786, 1.031, 8.706], ["Cu", 4.625, 2.84, 8.952], ["Cu", 3.124, 4.305, 10.126], ["Al", 6.126, 1.326, 10.306], ["Al", 0.767, 3.434, 10.579], ["Al", 3.102, 1.83, 10.702], ["Al", 5.47, 4.018, 11.071], ["Cu", 0.766, 0.971, 11.261], ["Cu", 6.945, 2.484, 12.455], ["Al", 3.115, 4.234, 12.689], ["Al", 7.734, 4.797, 12.86], ["Al", 4.591, 1.678, 12.937], ["Al", 1.655, 2.034, 13.274], ["Cu", 5.428, 4.049, 13.664], ["P", 7.032, 2.594, 14.868], ["Al", 3.245, 0.74, 15.125], ["Al", 1.763, 3.639, 15.388], ["Al", 6.19, 0.278, 15.551], ["Al", 4.704, 2.88, 15.847], ["Cu", 0.915, 1.261, 15.983], ["Cu", 3.258, 4.506, 17.206], ["Al", 7.154, 2.736, 17.562], ["Al", 4.768, 0.529, 17.766], ["Al", 2.389, 2.187, 17.848], ["Al", 0.095, 0.072, 18.148], ["Cu", 4.766, 3.002, 18.358], ["Cu", 6.252, 1.527, 19.577], ["Al", 3.265, 4.537, 19.768], ["Al", 0.936, 2.384, 20.11], ["Al", 6.262, 4.004, 20.203], ["Al", 3.918, 1.855, 20.516], ["Cu", 0.082, 0.062, 20.733], ["Cu", 2.427, 3.391, 21.897], ["Al", 6.271, 1.6, 22.122], ["Al", 4.767, 4.253, 22.435], ["Al", 1.584, 1.062, 22.54], ["Al", 7.768, 3.729, 22.863], ["Cu", 3.923, 1.928, 23.08]], "upper_crystal": {"fills_the_heights_above_A": 23.658, "vectors_A": [[-0.8445, -4.8015, 0.0], [7.6847, 0.0, 0.0], [3.8423, 1.8753, 2.3425]], "atoms_A": [["Cu", 0.075, 0.048, 20.73], ["Cu", 1.574, -1.415, 21.901], ["Al", -3.764, -0.552, 22.435], ["Al", 1.571, 1.06, 22.539], ["Al", -1.421, 1.592, 22.114], ["Al", -0.772, -1.084, 22.86]]}}, "notes_on_the_results": {"doubts": ["Its disturbed atoms lie in separate layers, or spread over more than 9 Å, so it may include a fault beside the named boundary, and its values are those of the whole."]}, "run_times": ["r²SCAN relaxation between two leads, in our DFT code (84 atoms): 11 s on one H200.", "r²SCAN relaxation of a bicrystal and its third vector, in our DFT code, 2 runs (144 atoms): 85 to 108 s each on 32 vCPUs (AMD EPYC 9755, Intel Xeon).", "r²SCAN relaxation between two leads, in our DFT code, 2 runs (84 to 168 atoms): 95 to 236 s each on 32 vCPUs (AMD EPYC 9755).", "r²SCAN transmission in our DFT code, 3 runs (120 to 240 atoms): 1,180 to 5,009 s each on 32 vCPUs (AMD EPYC, AMD EPYC 9755, Intel Xeon).", "PBEsol transmission in our DFT code, 3 runs (120 to 240 atoms): 1,264 to 4,859 s each on 32 vCPUs (AMD EPYC 9755, Intel Xeon).", "LAK transmission in our DFT code, 3 runs (120 to 240 atoms): 1,526 to 7,359 s each on 32 vCPUs (AMD EPYC, AMD EPYC 9755).", "r²SCAN relaxation of a bicrystal and its third vector, in our DFT code, 2 runs (72 atoms): 87 to 98 s each on 16 vCPUs (Intel Xeon, Intel Xeon 6975P-C)."]}